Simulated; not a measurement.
{"formula": "RbCdF3", "space_group": "Pm-3m", "property": "electric field gradients and quadrupole couplings", "method": {"name": "r²SCAN", "program": "dft", "known_error": "In our tests on 74 crystals, 83 quadrupole couplings of various elements lay typically 10% from the measured ones, and within 25% four times in five, though small ones can be far off."}, "notes": ["The gradients are for atoms at rest. Vzz is the tensor's principal value of largest size.", "The remaining notes are on the crystal's structure and ground state.", "The gap of a halide in r²SCAN is typically 25 to 35% too narrow, by our tests."], "structure": {"cell": {"a": 4.415}, "sites": [["Rb", "1a", 0, 0, 0], ["Cd", "1b", 0.5, 0.5, 0.5], ["F", "3c", 0, 0.5, 0.5]], "relaxed_in": "r²SCAN", "starting_structure": "a calculated one from the Materials Project"}, "values": {"sites": {"Rb": {"Vzz_1e21_V_per_m2": 0.0}, "Cd": {"Vzz_1e21_V_per_m2": 0.0}, "F": {"Vzz_1e21_V_per_m2": 7.9, "asymmetry": 0.0, "Vzz_axis": "along ⟨100⟩ (towards a neighbouring Cd)"}}}, "ground_state": {"method": "r²SCAN", "program": "dft", "energy_above_hull_meV_per_atom": 0, "magnetic_order": "none"}, "notes_on_the_results": {"notes": ["Among the atoms of F, Vzz lies along 3 different directions.", "By Löwdin's projections, F's p orbital along the axis of Vzz holds 1.87 electrons, and the two across it 1.97 each on average. These counts move charge from anions to cations, so they compare only between sites with like neighbours, and to about 0.03 electron. In our tests an imbalance of under 0.2 electron followed the gradient poorly."]}, "run_times": {"this_property": ["r²SCAN single point with electric field gradients (5 atoms, 500 k-points): 4 s on 4 vCPUs (AMD EPYC).", "r²SCAN single point (5 atoms, 500 k-points): 3 s on 4 vCPUs (AMD EPYC).", "Together these used 28 vCPU-seconds."]}}